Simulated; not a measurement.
{"series": "Cl at the asymmetric 52.2° boundary (3 -4 0)/(2 -11 10) (Σ75) of Mo (bcc)", "what_changes": "the coverage", "about": "These values are gathered from the members' own records, and the series may have further members that aren't given here. A pair of members is compared in the methods that have both. The methods disagree on it if two put it in opposite orders, each by more than any stated margin, and it's otherwise too close to tell if one is within that margin. Signs are counted likewise. A percentage is null where the mean size is within the margin. Agreement between methods doesn't show that they're right.", "quantities": [{"quantity": "the added specific resistance at 300 K, in fΩ m²", "methods_and_checks": ["Plane-wave DFT, of one flat boundary in a small repeat, which r²SCAN relaxed from learned potentials' proposals. Clean, it has about 0.94 fΩ m² in r²SCAN. A resistance is from the Landauer transmission, and leaves out the perfect crystals' ballistic one. We found no usable measurement of what a known amount of an impurity adds to a boundary's resistance. On elemental metals' clean boundaries this method missed its lab check, as in earlier studies, since real polycrystals resisted up to several times as much. These energies haven't been compared with measurements."], "members": [{"member": "1.34 per nm²", "note": "The host has changed its form, which the added resistance includes. With the guests taken out again, r²SCAN relaxes it to 2.63 eV a repeat above the clean form, where it has 0.947 fΩ m² against the clean form's 0.945. Fewer than two of the independent searches ended on a form that r²SCAN puts within 0.03 J/m² of this one, so a lower one may well exist.", "r²SCAN": 0.05, "PBEsol": 0.044, "LAK": 0.056}, {"member": "2.69 per nm²", "note": "The host has changed its form, which the added resistance includes. With the guests taken out again, r²SCAN relaxes it to 3.34 eV a repeat above the clean form, where it has 0.975 fΩ m² against the clean form's 0.945.", "r²SCAN": 0.212, "PBEsol": 0.194, "LAK": 0.228}, {"member": "5.37 per nm²", "note": "The host has changed its form, which the added resistance includes. With the guests taken out again, r²SCAN relaxes it to 3.18 eV a repeat above the clean form, where it has 0.972 fΩ m² against the clean form's 0.945. Fewer than two of the independent searches ended on a form that r²SCAN puts within 0.03 J/m² of this one, so a lower one may well exist. In PBEsol and LAK: a crystal's potential in the slab strays from its bulk's by over 0.15 eV somewhere, so the slab may be too short.", "r²SCAN": 0.52, "PBEsol": 0.477, "LAK": 0.57}], "agreement": {"margin": 0.01, "all methods": {"on_each_member's_sign": {"agree": 3, "disagree": 0}, "on_each_pair's_order": {"agree": 3, "disagree": 0}}, "PBEsol against r²SCAN": {"on_each_member's_sign": {"agree": 3, "disagree": 0}, "on_each_pair's_order": {"agree": 3, "disagree": 0}, "mean_difference": -0.0223, "mean_absolute_difference_as_percent_of_the_mean_size": 8.6, "mean_absolute_difference_in_changes_between_members_as_percent_of_their_mean_size": 7.9}, "LAK against r²SCAN": {"on_each_member's_sign": {"agree": 3, "disagree": 0}, "on_each_pair's_order": {"agree": 3, "disagree": 0}, "mean_difference": 0.024, "mean_absolute_difference_as_percent_of_the_mean_size": 9.2, "mean_absolute_difference_in_changes_between_members_as_percent_of_their_mean_size": 9.4}}}, {"quantity": "the segregation energy from the bulk, in eV for each guest, which favours the boundary if negative", "methods_and_checks": ["Plane-wave DFT, of one flat boundary in a small repeat, which r²SCAN relaxed from learned potentials' proposals. Clean, it has about 0.94 fΩ m² in r²SCAN. A resistance is from the Landauer transmission, and leaves out the perfect crystals' ballistic one. We found no usable measurement of what a known amount of an impurity adds to a boundary's resistance. On elemental metals' clean boundaries this method missed its lab check, as in earlier studies, since real polycrystals resisted up to several times as much. These energies haven't been compared with measurements."], "members": [{"member": "1.34 per nm²", "note": "The host has changed its form, which the added resistance includes. With the guests taken out again, r²SCAN relaxes it to 2.63 eV a repeat above the clean form, where it has 0.947 fΩ m² against the clean form's 0.945. Fewer than two of the independent searches ended on a form that r²SCAN puts within 0.03 J/m² of this one, so a lower one may well exist.", "r²SCAN": -2.98, "PBEsol": -2.58, "RPBE": -2.66}, {"member": "2.69 per nm²", "note": "The host has changed its form, which the added resistance includes. With the guests taken out again, r²SCAN relaxes it to 3.34 eV a repeat above the clean form, where it has 0.975 fΩ m² against the clean form's 0.945.", "r²SCAN": -3.2, "PBEsol": -2.72, "RPBE": -2.85}, {"member": "5.37 per nm²", "note": "The host has changed its form, which the added resistance includes. With the guests taken out again, r²SCAN relaxes it to 3.18 eV a repeat above the clean form, where it has 0.972 fΩ m² against the clean form's 0.945. Fewer than two of the independent searches ended on a form that r²SCAN puts within 0.03 J/m² of this one, so a lower one may well exist. In PBEsol and LAK: a crystal's potential in the slab strays from its bulk's by over 0.15 eV somewhere, so the slab may be too short.", "r²SCAN": -3.82, "PBEsol": -3.17, "RPBE": -3.51}], "agreement": {"margin": 0.1, "all methods": {"on_each_member's_sign": {"agree": 3, "disagree": 0}, "on_each_pair's_order": {"agree": 3, "disagree": 0}}, "PBEsol against r²SCAN": {"on_each_member's_sign": {"agree": 3, "disagree": 0}, "on_each_pair's_order": {"agree": 3, "disagree": 0}, "mean_difference": 0.51, "mean_absolute_difference_as_percent_of_the_mean_size": 15.3, "mean_absolute_difference_in_changes_between_members_as_percent_of_their_mean_size": 29.8}, "RPBE against r²SCAN": {"on_each_member's_sign": {"agree": 3, "disagree": 0}, "on_each_pair's_order": {"agree": 3, "disagree": 0}, "mean_difference": 0.327, "mean_absolute_difference_as_percent_of_the_mean_size": 9.8, "mean_absolute_difference_in_changes_between_members_as_percent_of_their_mean_size": 4.8}}}]}